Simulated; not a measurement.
{"formula": "NaYbMo2O8", "space_group": "I-4", "property": "refractive index and optical absorption", "method": {"name": "r²SCAN by independent particles, moved to HSE06's gap, without excitons, local fields, phonons or spin–orbit coupling", "program": "dft", "known_error": "We have no test on compounds of ytterbium, and in our tests on 54 other crystals with direct gaps over 1.2 eV, it missed the refractive index measured below the gap by 3% on average."}, "notes": ["Spin–orbit coupling, which is left out, splits a partly filled f shell, and may change the gap and this spectrum markedly.", "The onsets share the error of HSE06's gap. We have no test on such magnets, and in our tests on 44 magnetic insulators of 3d metals HSE06 missed the measured gap by 0.7 eV on average.", "The remaining notes are on the crystal's structure and ground state.", "r²SCAN binds trivalent Yb too weakly, by about 0.6 eV for each Yb atom beyond its usual error, and divalent YbCl₂ by 0.4, in our tests against measurement. It also puts Yb's filled 4f levels too high, which narrows the gap of a compound of divalent Yb or closes it.", "Beside the open 4f shell of trivalent Ce, Eu or Yb, the gap in r²SCAN usually opens at the 4f levels, and was 4 to 8 times too narrow in our tests on five oxides.", "r²SCAN can choose the wrong magnetic order, or give one to a crystal that really has none."], "caution": "Some of these results are doubtful; see the notes after them.", "structure": {"cell": {"a": 5.146, "c": 11.139}, "sites": [["Na", "2a", 0, 0, 0], ["Yb", "2c", 0, 0.5, 0.25], ["Mo", "2b", 0, 0, 0.5], ["Mo", "2d", 0, 0.5, 0.75], ["O", "8g", 0.1481, 0.2442, 0.41], ["O", "8g", 0.1654, 0.7458, 0.8321]], "relaxed_in": "r²SCAN", "starting_structure": "a guess, made by putting other elements into another crystal's structure, and relaxing or resizing it with learned potentials"}, "values": {"refractive_index_at_long_wavelengths": 1.97, "electronic_permittivity": 3.89, "refractive_index_at_589_nm": 2.0, "refractive_index_at_589_nm_by_polarisation": {"across c": 2.02, "along c": 1.96}, "birefringence_at_long_wavelengths": 0.061, "birefringence_at_589_nm": 0.064, "abbe_number": 44, "onset_of_direct_absorption_at_1_per_μm_eV": 4.26, "onset_above_band_gap_eV": 0.08, "onset_of_direct_absorption_at_10_per_μm_eV": 4.45, "direct_absorption_at_589_nm_per_μm": 0, "efficiency_of_an_ideal_solar_cell_0.5_μm_thick_by_direct_absorption_percent": 0.0}, "ground_state": {"method": "r²SCAN", "program": "dft", "energy_above_hull_meV_per_atom": 0, "magnetic_order": "ferromagnetic", "kind_of_order_is_decided_in_this_method": false}, "notes_on_the_results": {"notes": ["The shift to HSE06's gap, of 3.42 eV, is probably set by d or f levels. It would then be false for the other transitions, and this spectrum far from the real one.", "Every transition is moved up by 3.42 eV, which makes the least direct gap 4.20 eV, as in HSE06. That is also its band gap, to within 0.02 eV.", "The transition across r²SCAN's least direct gap, at Γ, is forbidden or nearly so: its Kane energy 2|p|²/m is under 0.01 eV. No transition at that point up to 3.0 eV higher has a mean Kane energy of 1 eV.", "Up to 11 eV, the mean ε₂, smoothed by 0.1 eV, has peaks of 0.77 at 4.5 eV and 6.7 at 8.2 eV.", "The shift exceeds the gap that it corrects, so the strength of the absorption near the edge is uncertain. Where that absorption is strong, the index is uncertain too, even at long wavelengths. In a magnet one shift for all transitions is crude, and those within an ion's own shell, which colour many such crystals, are missing. r²SCAN misplaces the f levels of Yb, so the transitions from or to them are unreliable.", "The remaining notes are on the crystal's structure and ground state.", "The magnetic order is undecided, since the lowest states are too close to rank with confidence."]}, "run_times": {"this_property": ["HSE06 single point with band energies (12 atoms, 4×4×4 k-mesh, bands at 1 k-point, spin-polarised): 2.5 min on 16 vCPUs (Intel Xeon).", "r²SCAN single point with independent-particle optics, 2 runs (12 atoms, 256 k-points, spin-polarised): 12 min (1 k-point for the optics, 31 empty bands) and 19 min (49 empty bands, k·p interpolation between the k-points) on 4 vCPUs (Intel Xeon).", "Together these used 2.7 vCPU-hours."]}}